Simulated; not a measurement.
{"formula": "Cs2TeI6", "space_group": "Fm-3m", "property": "the band gap in LAK, TASK, mTASK or HLE17, semilocal stand-ins for a hybrid", "method": {"name": "a meta-GGA made for gaps, starting from the crystal as relaxed in r²SCAN+rVV10", "program": "VASP 6.6.1", "settings": {"functional": "mTASK"}, "run_in": "mTASK", "in_general": "Each meta-GGA is self-consistent on the ground state's structure and magnetic order, without spin–orbit coupling. In our tests against measured gaps, mean errors for s–p semiconductors and wide-gap insulators were: TASK +0.1 and −0.5 eV, mTASK +0.4 and +0.5, LAK −0.2 and −2.4, HLE17 −0.3 and −1.7, and r²SCAN −0.6 and −2.5. All were low for oxides with empty d shells, and TASK averaged −0.7 in oxides and fluorides. VASP gives the levels, and our own scripts find the band edges. Any check in GPAW calls Libxc through a wrapper of our own for LAK and HLE17, and makes some of its PAW files afresh."}, "structure": {"cell": {"a": 11.683}, "sites": [["Cs", "8c", 0.25, 0.25, 0.25], ["Te", "4a", 0, 0, 0], ["I", "24e", 0.252, 0, 0]], "relaxed_in": "r²SCAN+rVV10", "starting_structure": "a calculated one from the Materials Project"}, "values": {"band_gap_in_mTASK_in_eV": 1.99, "excess_of_the_least_direct_gap_over_the_band_gap_in_mTASK_in_eV": 0.31}, "notes_on_the_results": {"notes": ["Band gap in mTASK, by VASP, on the structure that r²SCAN+rVV10 gave: 1.99 eV, indirect, from W to L. The least direct gap is 2.30 eV, at L.", "Band gap in r²SCAN+rVV10 itself, by our DFT code in the ground state: 1.46 eV, indirect, from Γ to L."]}, "run_times": {"this_calculation": ["VASP, mTASK ground state and band-edge search (9 atoms, 3×3×3 k-mesh): 3.0 min on 16 vCPUs (Intel Xeon)."]}}